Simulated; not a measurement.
{"formula": "GdAu", "space_group": "Pm-3m", "property": "magnetic moments under pressure", "method": {"name": "r²SCAN, from cells of slightly less and more volume with the shape and atoms relaxed, at 0 K", "program": "dft", "known_error": "In our tests of r²SCAN on three strongly magnetic metals, the net moment's fall with pressure was within 12% of the measured one in two of them, but three times too small in YFe₂, and in 29 crystals whose d ln m/d ln V was 1 or more, another meta-GGA found no magnetic order in half, and typically differed by a factor of two in the rest."}, "notes": ["The values leave out spin–orbit coupling.", "The remaining notes are on the crystal's structure and ground state.", "A real form can lie above another if it is made at high pressure or temperature. DFT can also misrank two forms, as r²SCAN puts rutile above anatase, and hcp Co above bcc.", "r²SCAN can choose the wrong magnetic order in a metal."], "caution": "The crystal's structure or ground state is in some doubt; see the notes after the results.", "structure": {"cell": {"a": 3.62}, "sites": [["Gd", "1a", 0, 0, 0], ["Au", "1b", 0.5, 0.5, 0.5]], "relaxed_in": "r²SCAN", "starting_structure": "a measured one from the Crystallography Open Database"}, "values": {"log_moment_slope_with_log_volume": 0.03, "hydrostatic_bulk_modulus_GPa": 88.9}, "ground_state": {"method": "r²SCAN", "program": "dft", "energy_above_hull_meV_per_atom": 38, "magnetic_order": "antiferromagnetic"}, "notes_on_the_results": {"notes": ["With 2% less and more volume (steps of 0.02 in ln V), and the shape and atoms relaxed, in the same magnetic order, the pressure changes by +1.86 and −1.70 GPa, which is a bulk modulus of 88.9 GPa.", "The integral of the spin density's size, which is 3.75 μB per atom, changes by −0.06% when squeezed and by +0.06% when stretched, so d ln m/d ln V is 0.03.", "The remaining notes are on the crystal's structure and ground state.", "The crystal lies 38 meV per atom above another structure of this formula, one built by analogy with a form of TbAu, in space group Cmcm.", "In its magnetic order, a distortion strains the crystal by up to 0.9%, which is averaged out in the structure that is given."]}, "run_times": {"this_property": ["r²SCAN relaxation in a fixed cell, 5 runs (4 atoms, 2,106 k-points, spin-polarised, 1 step): 12 to 14 s each on 16 vCPUs (AMD EPYC), summing to 66 s."]}}